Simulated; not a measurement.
{"formula": "Fe2TiSn", "space_group": "Fm-3m", "property": "vacancy", "of": {"defect": "Sn vacancy", "ends_as": "Fe on Sn's site beside a vacancy of Fe", "charge": 0}, "method": {"name": "r²SCAN supercell, relaxed in a fixed cell", "program": "dft", "known_error": "In 25 pure metals the vacancy's energy was 0.3 eV from the measured one on average and up to 1.1 eV off; no alloy or metallic compound was checked, and of magnetic compounds only two oxides, whose O vacancies were 0.3 and 0.9 eV too high."}, "notes": ["It is in an antiferromagnetic supercell of 64 atoms that repeats every 10.6 Å.", "In the compound the chemical potential of Sn is at most its element's, and wherever it is lower, the vacancy costs less by as much.", "The values leave out spin–orbit coupling.", "The remaining notes are on the crystal's structure and ground state.", "r²SCAN puts the magnetic metals Cr, Fe and Co too low in energy beside many of their compounds, so one that has been made can seem unstable, most of all where that element is among its competing phases.", "r²SCAN can give a metal moments that are too large, or that the real one lacks, and can choose the wrong order."], "caution": "The crystal's structure or ground state is in some doubt; see the notes after the results.", "structure": {"cell": {"a": 6.133}, "sites": [["Fe", "8c", 0.25, 0.25, 0.25], ["Ti", "4a", 0, 0, 0], ["Sn", "4b", 0.5, 0.5, 0.5]], "relaxed_in": "r²SCAN", "starting_structure": "a measured one from the Crystallography Open Database"}, "values": {"formation_energy_with_its_atom_put_in_its_element_eV": 1.66, "the_same_with_no_atom_moved_eV": 4.65, "element_as": "grey Sn (space group Fd-3m)", "change_of_net_moment_muB": 2.2}, "ground_state": {"method": "r²SCAN", "program": "dft", "energy_above_hull_meV_per_atom": 69, "magnetic_order": "antiferromagnetic"}, "notes_on_the_results": {"notes": ["Relaxing moves the nearest atoms: 8 Fe by 0.08 to 2.52 Å inwards; 6 Ti by 0.01 Å outwards on average. One Fe atom moves into the empty site and leaves its own, so the defect is an antisite beside a vacancy of Fe. The distances that shorten by 0.4 Å or more, to under 3.6 Å, are 1 Fe–Fe from 4.36 to 2.38 Å, 2 Fe–Fe from 3.08 to 2.44 Å, 2 Fe–Fe from 4.33 to 2.57 Å, 1 Fe–Fe from 3.03 to 2.60 Å, 1 Fe–Fe from 5.31 to 2.65 Å and 3 Fe–Ti from 5.09 to 3.17 Å.", "A learned potential (PET-OMat) gave DFT its first guess. It also pushed the atoms around this vacancy to look for other minima, and the lowest that it reached in that way led DFT to the form that counts. Such a search can miss a still lower one. Also relaxed: the same site from the undistorted crystal, 1.24 eV higher (its largest move is Fe's 0.46 Å and its shortest new contact is Fe–Fe at 2.49 Å). That comparison is only on the relaxation's coarser k-points.", "The remaining notes are on the crystal's structure and ground state.", "In its magnetic order, a distortion strains the crystal by up to 1.1%, which is averaged out in the structure that is given."]}, "run_times": {"this_property": ["The learned potential PET-OMat, relaxations of a supercell with a vacancy (63 atoms, 1 defect position): 44 s on 16 vCPUs (AMD EPYC).", "r²SCAN relaxation in a fixed cell, 3 runs (3×3×3 k-mesh, spin-polarised): from 4.3 min (64 atoms, 4 steps) to 7.6 min (63 atoms, 9 steps) on 16 vCPUs (Intel Xeon), summing to 17 min.", "r²SCAN single point, 3 runs (spin-polarised): from 30 s (8 atoms, 1,536 k-points) to 14 min (63 atoms, 192 k-points) on 16 vCPUs (Intel Xeon), summing to 19 min.", "r²SCAN single point (8 atoms, 216 k-points, spin-polarised): 20 s on 4 vCPUs (Intel Xeon).", "Together these used 9.8 vCPU-hours.", "Its runs, timed or not, include those on the perfect crystal, but not any shared ones behind its element's energy."]}}